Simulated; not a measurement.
{"formula": "Sb3O4F", "space_group": "Cc", "property": "Bader charges", "method": {"name": "r²SCAN+rVV10, with Bader's analysis of the density", "program": "our DFT code", "known_error": "In our tests on over 100 crystals, our DFT code's and VASP's mean charges of an element differed by 0.01 e in the median, and by about 0.3 e at most, in perchlorates, where our DFT code's match a calculation with all the electrons."}, "notes": ["Sites are numbered by element in the order of the structure's list, and are given only where an element's atoms differ by 0.05 e or more.", "A Bader charge is not an oxidation state: in a salt it's usually smaller, and in an alloy it also counts how the atoms share the space.", "Our own script averages the atoms' charges, and gives any maximum of the density on a bond between two like atoms of a non-metal or metalloid to those atoms.", "The values leave out spin–orbit coupling.", "The remaining notes are on the crystal's structure and ground state.", "The gap in r²SCAN+rVV10 is typically 20 to 30% too narrow, by our tests."], "structure": {"cell": {"a": 20.476, "b": 4.852, "c": 5.597, "beta": 102.66}, "sites": [["Sb", "4a", 0, 0.1992, 0], ["Sb", "4a", 0.1517, 0.2501, 0.6806], ["Sb", "4a", 0.3476, 0.2081, 0.7164], ["O", "4a", 0.0593, 0.1232, 0.6554], ["O", "4a", 0.134, 0.413, 0.3501], ["O", "4a", 0.3939, 0.0483, 0.4704], ["O", "4a", 0.4474, 0.4367, 0.7533], ["F", "4a", 0.2833, 0.1128, 0.1009]], "relaxed_in": "r²SCAN+rVV10", "starting_structure": "a calculated one from the Alexandria database"}, "values": {"mean_charges_e": {"Sb": 1.99, "O": -1.29, "F": -0.8}, "charges_of_unlike_sites_e": {"Sb1": 2.01, "Sb2": 1.94, "Sb3": 2.03}, "mean_basin_volumes_Å3": {"Sb": 20.6, "O": 14.4, "F": 16.2}}, "ground_state": {"method": "r²SCAN+rVV10", "program": "our DFT code", "energy_above_hull_meV_per_atom": 30, "magnetic_order": "none"}, "notes_on_the_results": {"notes": ["The remaining notes are on the crystal's structure and ground state.", "Another structure of this formula, one from the Materials Project in space group P2/c, whose strongest bonds, judged by their lengths, form a three-dimensional network, lies 21 meV per atom below the crystal."]}, "run_times": {"this_property": ["Our DFT code, r²SCAN+rVV10 single point with Bader charges (16 atoms, 160 k-points): 20 s on 16 vCPUs (Intel Xeon)."]}}